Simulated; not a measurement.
{"formula": "Tl2PaCl6", "space_group": "P2_1/c", "property": "effective masses", "method": {"name": "r²SCAN+rVV10 without spin–orbit coupling or phonons, as the bare bands' conductivity masses, averaged over each edge's carriers at 300 K", "program": "The DFT code and BoltzTraP2 26.3.1"}, "notes": ["A carrier's mass is the harmonic mean over directions.", "The distance to the next band is the least at one k-point, among the states within 0.1 eV of the edge.", "The moments are held in their order, which a real crystal may have lost at 300 K. Another order, even of nearly the same energy, can halve or double a heavy mass.", "Values are capped at 50 mₑ. A heavier mass is only rough, and the interpolation's noise can make it far too light.", "In reality an actinide's 5f bands are much changed by spin–orbit coupling and by correlation, which are left out, so the figures for any edge that is made of them are only a rough guide.", "Coordinates of k are in the reciprocal axes of the conventional cell.", "The remaining notes are on the crystal's structure and ground state.", "Few compounds of Pa have been made, so a missing competing phase is likelier than usual.", "A partly filled 5f shell has several states in r²SCAN, and a calculation can end in one that is up to 0.1 eV per atom above the lowest, with another gap and another ranking of the magnetic orders.", "r²SCAN puts the filled 5f levels of protactinium too high and the empty ones too low, so the real gap may be much wider than r²SCAN's, as it was by 1.5 to 2 eV in our tests of three dioxides.", "With spin–orbit coupling a gap in r²SCAN+rVV10 is usually too narrow, so it needn't be nearer the real one than the gap without.", "r²SCAN+rVV10 can choose the wrong magnetic order, or give one to a crystal that really has none."], "caution": "Some of these results are doubtful; see the notes after them.", "structure": {"cell": {"a": 7.184, "b": 7.418, "c": 12.395, "beta": 124.42}, "sites": [["Tl", "4e", 0.2699, 0.0623, 0.7531], ["Pa", "2a", 0, 0, 0], ["Cl", "4e", 0.1788, 0.0081, 0.2536], ["Cl", "4e", 0.2355, 0.7058, 0.0351], ["Cl", "4e", 0.3356, 0.2014, 0.0368]], "relaxed_in": "r²SCAN+rVV10", "starting_structure": "a calculated one from the Alexandria database"}, "values": {"electron_mass_mₑ": 29, "electron_masses_by_direction_mₑ": {"along b": 21, "along a": 21, "normal to the ab plane": "over 50"}, "electron_density_of_states_mass_mₑ": 15, "effective_density_of_conduction_states_at_300_K_per_cm3": 1.5e+21, "conduction_bottom_at": "zone-boundary point k = (0.5, 0, 0)", "distance_to_the_next_conduction_band_of_its_spin_eV": 0.0, "hole_mass_mₑ": "over 50", "hole_masses_by_direction_mₑ": {"along a": "over 50", "along b": "over 50", "normal to the ab plane": "over 50"}, "hole_density_of_states_mass_mₑ": 19, "effective_density_of_valence_states_at_300_K_per_cm3": 2e+21, "valence_top_at": "zone-boundary point k = (0, 0, 0.5)", "distance_to_the_next_valence_band_of_its_spin_eV": 2.59}, "ground_state": {"method": "r²SCAN+rVV10", "program": "dft", "energy_above_hull_meV_per_atom": 0, "magnetic_order": "antiferromagnetic", "kind_of_order_is_decided_in_this_method": false}, "notes_on_the_results": {"notes": ["Electrons, whose edge lies at the zone-boundary point k = (0.5, 0, 0): 20.6 mₑ along b, 20.9 along a and 120 normal to the ab plane, with a harmonic mean of 28.7. Their density-of-states mass, with all bands and valleys, is 15.4 mₑ. At the edge's own wavevector, the next band of its spin lies 0.03 eV higher. Among the states within 0.1 eV of the edge, that vertical distance falls to zero.", "Holes, whose edge lies at the zone-boundary point k = (0, 0, 0.5): 120 mₑ along a, 180 along b and 2100 normal to the ab plane, with a harmonic mean of 210. Their density-of-states mass, with all bands and valleys, is 18.5 mₑ. At the edge's own wavevector, the next band of its spin lies 2.86 eV lower. Among the states within 0.1 eV of the edge, that vertical distance falls to about 2.59 eV.", "The gap of these bands, 1.34 eV, is well under HSE06's, 3.31, so their edges may be other states than the real ones, or have other shapes.", "The remaining notes are on the crystal's structure and ground state.", "The crystal's relaxation moved far from the starting structure.", "The ground state's moments on protactinium are the spins alone, without the orbital moments that spin–orbit coupling brings. The real moments on protactinium, and their order, may be quite different, or they may vanish.", "The magnetic order is undecided, since the lowest states are too close to rank with confidence. The spins lie 7.2 Å or more apart and hardly couple, so they would be paramagnetic at all but the lowest temperatures.", "The gap depends on the order: in r²SCAN+rVV10 and on the same k-points, another state, with a net moment of 1.0 μB per formula unit, has a gap that is 0.07 eV narrower."], "on_the_method": {"known_error": "We have no test on magnets or on bands as narrow as its electrons' and holes', whose masses depend strongly on the functional, and whose real carriers often hop as small polarons."}}, "run_times": {"this_property": ["r²SCAN+rVV10 single point with band energies, 4 runs (18 atoms, 72 k-points, spin-polarised): from 35 s (bands at 50 k-points) to 78 s (bands at 320 k-points) on 16 vCPUs (AMD EPYC), summing to 3.9 min.", "BoltzTraP2, band interpolation and Boltzmann transport (18 atoms, 20 bands, 197 irreducible k-points): 4 s on 4 vCPUs (AMD EPYC).", "Together these used 63 vCPU-minutes."]}}